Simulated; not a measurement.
{"formula": "Cs2TlCrI6", "space_group": "Fm-3m", "property": "effective masses", "method": {"name": "r²SCAN+U+rVV10 without spin–orbit coupling or phonons, as the bare bands' conductivity masses, averaged over each edge's carriers at 300 K", "program": "The DFT code and BoltzTraP2 26.3.1"}, "notes": ["The distance to the next band is the least at one k-point, among the states within 0.1 eV of the edge.", "The masses are averaged over magnetic domains.", "Spin–orbit coupling on its heavy atoms can change the masses markedly.", "The moments are held in their order, which a real crystal may have lost at 300 K. Another order, even of nearly the same energy, can halve or double a heavy mass.", "These masses can depend strongly on the U, and with the same U two codes differed by a quarter in one of our tests. Real carriers in such a crystal may hop as small polarons, which are left out.", "The remaining notes are on the crystal's structure and ground state.", "In our tests on five chlorides and bromides, the gap in r²SCAN with a U was up to 1.5 eV too narrow.", "With spin–orbit coupling a gap in r²SCAN+U+rVV10 is usually too narrow, so it needn't be nearer the real one than the gap without.", "r²SCAN+U+rVV10 can choose the wrong magnetic order, or give one to a crystal that really has none."], "caution": "Some of these results are doubtful; see the notes after them.", "values": {"electron_mass_mₑ": 4.8, "electron_density_of_states_mass_mₑ": 11, "effective_density_of_conduction_states_at_300_K_per_cm3": 9.6e+20, "distance_to_the_next_conduction_band_of_its_spin_eV": 0.0, "hole_mass_mₑ": 1.3, "hole_density_of_states_mass_mₑ": 4.6, "effective_density_of_valence_states_at_300_K_per_cm3": 2.5e+20, "distance_to_the_next_valence_band_of_its_spin_eV": 0.0}, "structure": {"cell": {"a": 11.967}, "sites": [["Cs", "8c", 0.25, 0.25, 0.25], ["Tl", "4a", 0, 0, 0], ["Cr", "4b", 0.5, 0.5, 0.5], ["I", "24e", 0.2698, 0, 0]], "relaxed_in": "r²SCAN+U+rVV10 (U = 1 eV on Cr)", "starting_structure": "a calculated one from the Alexandria database"}, "ground_state": {"method": "r²SCAN+U+rVV10", "program": "dft", "energy_above_hull_meV_per_atom": 33, "magnetic_order": "antiferromagnetic"}, "notes_on_the_results": {"notes": ["Two bands of one spin meet at the conduction bottom, to within 5 meV.", "The magnetic cell is twice as large as the crystal's primitive cell. That folds the bands, so the next band can be the same one, brought from another wavevector.", "The remaining notes are on the crystal's structure and ground state.", "In its magnetic order, a distortion strains the crystal by up to 0.2%, which is averaged out in the structure that is given.", "The ground state's band edges weren't searched for again with spin–orbit coupling, so its gap with that may be too wide."], "on_the_method": {"known_error": "We have no test on magnets or on bands as narrow as its electrons', whose masses depend strongly on the functional and the U, and whose real carriers often hop as small polarons."}}, "run_times": {"this_property": ["r²SCAN+U+rVV10 single point with band energies, 7 runs (20 atoms, 49 k-points, spin-polarised): from 16 s (bands at 10 k-points) to 7.2 min (bands at 320 k-points) on 16 vCPUs, summing to 27 min.", "BoltzTraP2, band interpolation and Boltzmann transport (20 atoms, 28 bands, 574 irreducible k-points): 13 s on 4 vCPUs (AMD EPYC).", "Together these used 7.2 vCPU-hours."]}}